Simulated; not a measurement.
{"formula": "BaGaPO", "space_group": "P3m1", "property": "electric field gradients and quadrupole couplings", "method": {"name": "r²SCAN", "program": "dft", "known_error": "In our tests on 74 crystals, 83 quadrupole couplings of various elements lay typically 10% from the measured ones, and within 25% four times in five, though small ones can be far off."}, "notes": ["The gradients are for atoms at rest. Vzz is the tensor's principal value of largest size. A coupling is the size of eQVzz/h, for the isotope's tabulated quadrupole moment Q (Stone, IAEA, INDC(NDS)-0833, 2021).", "The remaining notes are on the crystal's structure and ground state.", "The gap in r²SCAN is typically 20 to 30% too narrow, by our tests."], "values": {"sites": {"Ba": {"Vzz_1e21_V_per_m2": 8.17, "asymmetry": 0.0, "isotope": "137Ba", "quadrupole_coupling_size_MHz": 46.6, "highest_NQR_line_MHz": 23.3}, "Ga": {"Vzz_1e21_V_per_m2": -3.87, "asymmetry": 0.0, "Vzz_axis": "along c (towards a neighbouring O)", "isotope": "69Ga", "quadrupole_coupling_size_MHz": 16.0, "highest_NQR_line_MHz": 8.0}, "P": {"Vzz_1e21_V_per_m2": -7.22, "asymmetry": 0.0}, "O": {"Vzz_1e21_V_per_m2": 7.12, "asymmetry": 0.0, "isotope": "17O", "quadrupole_coupling_size_MHz": 4.41, "highest_NQR_line_MHz": 1.32}}}, "structure": {"cell": {"a": 4.032, "c": 6.189}, "sites": [["Ba", "1a", 0, 0, 0], ["Ga", "1b", "1/3", "2/3", 0.4628], ["P", "1c", "2/3", "1/3", 0.5901], ["O", "1b", "1/3", "2/3", 0.1622]], "relaxed_in": "r²SCAN", "starting_structure": "a calculated one from the Open Quantum Materials Database"}, "ground_state": {"method": "r²SCAN", "program": "dft", "energy_above_hull_meV_per_atom": 71, "magnetic_order": "none"}, "notes_on_the_results": {"notes": ["By Löwdin's projections, Ga's p orbital along the axis of Vzz holds 0.51 electrons, and the two across it 0.60 each on average. These counts move charge from anions to cations, so they compare only between sites with like neighbours, and to about 0.03 electron. In our tests an imbalance of under 0.2 electron followed the gradient poorly."]}, "run_times": {"this_property": ["r²SCAN single point with electric field gradients (4 atoms, 450 k-points): 4 s on 4 vCPUs (AMD EPYC).", "r²SCAN single point (4 atoms, 450 k-points): 5 s on 4 vCPUs (AMD EPYC).", "Together these used 36 vCPU-seconds."]}}